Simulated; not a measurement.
{"formula": "Pb2TeO5", "space_group": "C2/c", "property": "elastic stiffness", "method": {"name": "r²SCAN, from the stresses under strains of about 1% with the atoms relaxed, at 0 K", "program": "dft", "known_error": "In our tests of r²SCAN on semiconductors and insulators without moments, the bulk modulus was typically 6% from the measured one (167 crystals), and the shear modulus 4%, mostly too high (57)."}, "notes": ["The constants are the independent ones, in Voigt's notation, with x along a and y in the plane of a and b.", "The first three moduli are a polycrystal's, as Hill's means of Reuss's and Voigt's bounds, and they give the sound speeds and the Debye temperature. The hydrostatic bulk modulus is a single crystal's, in the limit of zero pressure. The minimum conductivity is Cahill's estimate of what vibrations alone would carry in the same solid fully disordered, at high temperature, and isn't the crystal's.", "An elastically stable crystal can still have unstable vibrations.", "The values leave out spin–orbit coupling.", "The remaining notes are on the crystal's structure and ground state.", "The gap in r²SCAN is typically 20 to 30% too narrow, by our tests.", "With spin–orbit coupling a gap in r²SCAN is usually too narrow, so it needn't be nearer the real one than the gap without."], "values": {"bulk_modulus_GPa": 80.3, "shear_modulus_GPa": 35.3, "young_modulus_GPa": 92.4, "poisson_ratio": 0.31, "elastically_stable": true, "elastic_constants_GPa": {"C11": 102, "C12": 55.3, "C13": 64.6, "C22": 118, "C23": 47.3, "C33": 190, "C44": 27.9, "C55": 52.5, "C66": 29.3, "C15": -8.7, "C25": 14.4, "C35": -9.9, "C46": 0.3}, "density_g_per_cm3": 8.7, "hydrostatic_bulk_modulus_GPa": 78.0, "bulk_modulus_bounds_GPa": [78.0, 82.6], "shear_modulus_bounds_GPa": [32.5, 38.1], "universal_anisotropy_index": 0.91, "bulk_over_shear_modulus": 2.27, "young_moduli_along_x_y_z_GPa": [62.5, 79.1, 146], "linear_compressibilities_along_x_y_z_per_TPa": [5.85, 4.93, 2.05], "longitudinal_sound_speed_km_per_s": 3.83, "transverse_sound_speed_km_per_s": 2.01, "mean_sound_speed_km_per_s": 2.25, "debye_temperature_K": 273, "minimum_lattice_thermal_conductivity_W_per_m_K": 0.72}, "measured": ["Measured: density 8.806 g/cm³ (ottoite, calculated from X-ray cell)."], "structure": {"cell": {"a": 13.126, "b": 5.762, "c": 7.564, "beta": 123.87}, "sites": [["Pb", "8f", 0.1587, 0.4906, 0.0026], ["Te", "4a", 0, 0, 0], ["O", "4e", 0, 0.1247, 0.25], ["O", "8f", 0.0553, 0.2978, 0.6282], ["O", "8f", 0.165, 0.1102, 0.1303]], "relaxed_in": "r²SCAN", "starting_structure": "a measured one from the Crystallography Open Database"}, "ground_state": {"method": "r²SCAN", "program": "dft", "energy_above_hull_meV_per_atom": 0, "magnetic_order": "none"}, "notes_on_the_results": {"notes": ["The remaining notes are on the crystal's structure and ground state.", "The crystal's relaxation began in space group Cc with 16 atoms in the primitive cell, and ended within 0.03 Å of the higher symmetry of space group C2/c."]}, "run_times": {"this_property": ["r²SCAN relaxation in a fixed cell for the elastic constants, 9 runs (16 atoms, 75 k-points): from 9 s (5 steps) to 30 s (6 steps) on 16 vCPUs, summing to 2.7 min."]}}